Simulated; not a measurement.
{"subject": "Diffusion of one Cu adatom on Pt(111) with a quarter monolayer of C", "series": ["Adatoms on Pt(111) with a quarter monolayer of C, in which the adatom changes", "Cu adatoms on Pt(111), with a quarter monolayer of an adsorbate, in which the adsorbate changes"], "substrate": "The cell has Pt₆₄C₄ and one adatom, in 11.10 × 11.10 Å at 60°, and is 23.6 Å high. It was cut from the fcc crystal (a = 3.926 Å in r²SCAN+rVV10), with close-packed rows along x, and its lowest 32 atoms are held. The added element's arrangement is a chosen model, p(2×2) and begun in the fcc hollows, and wasn't compared with others, such as mixed, clustered or misfitted ones. The clean slab was relaxed in each semilocal method, also from one random shake, which found nothing lower by over 0.02 eV. No other reconstruction was tried, whatever the real face does.", "method": {"r²SCAN+rVV10": "Plane-wave PAW in the DFT code, with a cutoff of 570 eV (the middle of a smooth one), 3 × 3 k-points centred on Γ, Gaussian smearing of 0.15 eV extrapolated to zero, and a dipole correction. Sites and saddles were run without spin, unless a test of each found a lower magnetic state. Each site and saddle is converged to 0.03 eV/Å on DFT's own forces, and each saddle's DFT curvature along its path is negative or nearly zero, unless a doubt says otherwise. Forces had an SCF tolerance of 1e-6 eV an atom, which is looser than the default. Each energy had the default, and the program's search for lower electronic states.", "PBEsol": "Converged in the same way at its own lattice constant (-0.2%), with a cutoff of 420 eV. Its points began at r²SCAN+rVV10's, and it had no search of its own for other sites or paths.", "RPBE": "Converged in the same way at its own lattice constant (+1.7%), with a cutoff of 420 eV. r²SCAN+rVV10's points didn't give its barriers, so it had a search of its own, from those paths.", "search": "The learned potential PET-MAD-S v1.6.0, corrected to this case's 16 r²SCAN+rVV10 points, proposed the structures. From 11 unlike places it found 3 sites and traced 6 paths between sites. Exchange with the surface's atoms isn't covered. Every energy here is DFT's, but which sites a saddle joins, and the stability of each point in other directions, rest on that corrected potential.", "left_out": "The energies have no zero-point or thermal part, and no spin–orbit coupling. The cell is neutral, and the surface has no defects but those named."}, "known_errors": ["No measurement on a strained, capped, alloyed or partly covered metal was compared. Against 87 measured barriers on flat faces, mostly of metals, r²SCAN+rVV10's median error is 26% (0.08 eV), more often too high than too low, which misses our mark of 20%. Between cases that share an adatom or a substrate and differ by over 0.1 eV, it has the right order in 169 of 186 pairs, with a mean error of 47% of the mean difference. The measurements have errors too, and those of different laboratories sometimes differ severalfold. On the 67 that all three have, the median errors are 25% in r²SCAN+rVV10, 26% in PBEsol and 19% in RPBE.", "Against 26 measured adsorption energies of metal atoms, nearly all on metals, r²SCAN+rVV10's median error is 26% (0.53 eV; always guessing the measured median gives 15%), and it binds too strongly in 21. That misses our mark of 10%.", "A harder search from other starts, begun on another potential, was made for 24 random cases of this sort. It changed none of 31 barriers by over 0.03 eV, and 2 more had a value in only one of the searches. Rearranged structures are only met by chance, and it met one over 0.1 eV below the usual search's lowest in 1 of those cases. In one its lowest site was 1.6 eV (20%) higher.", "In 15 random cases on flat metals, two more layers with a finer k-mesh and more vacuum changed barriers by a mean of 0.01 eV (2% of their mean size) and at most 0.03 eV, and adsorption energies by a mean of 0.04 eV (1% or less of their mean size) and at most 0.14 eV. In 1 case the larger cell gave no barrier. In one more the two cells' lowest sites were unlike structures, 2.8 eV apart.", "In 11 random cases on flat metals, a wider cell changed barriers by a mean of 0.01 eV (3% of their mean size) and at most 0.07 eV, and adsorption energies by a mean of 0.04 eV (1% of their mean size) and at most 0.11 eV. In one more the two cells' lowest sites were unlike structures, 1.1 eV apart."], "meanings": "An adsorption energy is from the clean slab and the free atom, and is negative where the atom binds. A barrier for hopping is the highest saddle on the lowest route that was found from the adatom's lowest site to a copy of it, less that site's energy. A structure counts as rearranged, and not as a site, if an atom of the slab has left its place, or if the adatom lies over 2 Å below where it would touch the slab from above (by covalent radii). The capping C isn't counted in that height, so a site may lie between the caps or under them. At a site the C may have moved to the next hollow, but not off the slab.", "doubts": ["Some of these results are doubtful; see the notes after them."], "energies_eV": {"barrier for hopping, in the easiest direction": {"r²SCAN+rVV10": 0.498, "PBEsol": 0.578, "RPBE": 0.368}, "adsorption energy": {"r²SCAN+rVV10": -3.548, "PBEsol": -3.484, "RPBE": -2.561}}, "agreement_between_methods": ["The barrier for hopping spans 0.210 eV among these 3 methods, or 44% of their mean size.", "The adsorption energy spans 0.987 eV among these 3 methods, or 31% of their mean size.", "They agree on the sign of each energy that more than one of them gives."], "rates_per_second": {"about": "At 25, 100, 250 and 400 °C, for crossing one copy of that saddle from the site that its barrier counts from, by transition-state theory with no tunnelling or recrossing. Every method takes r²SCAN+rVV10's prefactors, which treat the adatom alone, on a held slab, as a quantum harmonic oscillator. The prefactors haven't been checked against measurements, and an error of 0.1 eV in a barrier changes a rate 49-fold at 25 °C and 5.6-fold at 400 °C.", "hopping, in the easiest direction": {"prefactor": "3.8e12, 3.8e12, 3.8e12, 3.8e12 (from vibrations of 2.4, 4.6 and 6.7 THz at the site, and 2.8 and 7.0 THz across the saddle)", "r²SCAN+rVV10": "1.5e4, 7.1e5, 6.0e7, 7.0e8", "PBEsol": "6.5e2, 5.9e4, 1.0e7, 1.8e8", "RPBE": "2.3e6, 4.1e7, 1.1e9, 6.6e9", "fastest_over_slowest": "3.5e3, 6.9e2, 1.1e2, 37"}}, "routes_in_r²SCAN+rVV10": {"barrier for hopping, in the easiest direction": "Routes of this height span the whole plane. On the corrected potential one of them has 3 moves, of 3.0, 1.4 and 1.5 Å, and advances by (2.8, 4.8) Å."}, "sites_and_saddles_in_r²SCAN+rVV10": {"lowest site": {"place": "an hcp hollow (above an atom of the second layer)", "nearest_neighbours_A": "1 C at 1.91, 1 Pt at 2.50, 2 Pt at 2.59", "height_over_the_clean_slab's_outermost_atom_A": 0.94, "most_displaced_atom_of_the_slab": "C, by 0.17 Å", "adatom's_Bader_charge_e": 0.54, "adatom's_Hirshfeld_moment_muB": 0.0, "change_in_the_work_function_eV": -0.55, "atoms_around_the_adatom_A": "Cu 0.00 0.00 0.00; C 0.00 1.75 -0.77; Pt 0.00 -1.46 -2.03; Pt 1.44 1.00 -1.91; Pt -1.44 0.99 -1.91; Pt 2.77 -1.36 -1.84; Pt -2.77 -1.36 -1.84; Pt 0.00 3.38 -1.79"}, "saddle of the hop": {"energy_over_the_lowest_site_eV": 0.498, "place": "0.3 Å from the site atop an atom", "nearest_neighbours_A": "1 C at 2.02, 1 Pt at 2.37, 1 Pt at 2.82, 1 Pt at 2.83", "height_over_the_clean_slab's_outermost_atom_A": 1.02, "most_displaced_atom_of_the_slab": "Pt, by 0.44 Å", "adatom's_Bader_charge_e": 0.55, "adatom's_Hirshfeld_moment_muB": 0.0, "change_in_the_work_function_eV": -0.58, "adatom's_rough_share_of_the_motion_along_the_path": 0.77, "atoms_around_the_adatom_A": "Cu 0.00 0.00 0.00; C -1.61 0.93 -0.78; Pt -0.47 0.27 -2.31; Pt 0.90 -2.03 -1.74; Pt 2.21 0.23 -1.74; Pt 1.01 2.65 -2.14; Pt -1.79 -2.19 -2.14; Pt -1.77 2.62 -1.80; Pt -3.15 0.23 -1.80; C 3.80 0.99 -1.05; C 1.04 -3.78 -1.05"}, "other site 1": {"energy_over_the_lowest_site_eV": 0.284, "place": "0.2 Å from an fcc hollow (above no atom of the second layer)", "nearest_neighbours_A": "1 Pt at 2.46, 1 Pt at 2.50, 1 Pt at 2.51", "height_over_the_clean_slab's_outermost_atom_A": 0.88, "most_displaced_atom_of_the_slab": "Pt, by 0.07 Å", "adatom's_Bader_charge_e": 0.45, "adatom's_Hirshfeld_moment_muB": 0.0, "change_in_the_work_function_eV": -0.61, "atoms_around_the_adatom_A": "Cu 0.00 0.00 0.00; Pt -1.25 -0.68 -2.01; Pt 1.62 -0.62 -1.80; Pt 0.24 1.75 -1.78; C 1.57 -2.30 -0.85; C -1.24 2.57 -0.86; Pt 0.13 -3.10 -1.79; Pt -2.65 1.72 -1.80; Pt 2.93 1.73 -1.80"}}, "in_the_other_searches": {"RPBE": {"lowest site": {"place": "an hcp hollow (above an atom of the second layer)", "nearest_neighbours_A": "1 C at 1.94, 1 Pt at 2.58, 2 Pt at 2.65", "size_of_the_adatom's_moment_muB": 0.0}, "saddle of the easiest hop": {"place": "0.5 Å from the site atop an atom", "nearest_neighbours_A": "1 C at 1.87, 1 Pt at 2.59", "size_of_the_adatom's_moment_muB": 0.0}}}, "clean_surface": {"work_function_eV": {"r²SCAN+rVV10": 5.79, "PBEsol": 5.75, "RPBE": 5.55}, "top_layer's_d_band_centre_from_the_Fermi_level_eV": {"r²SCAN+rVV10": {"Pt": -2.78}}}, "free_atom": {"moment_muB": {"r²SCAN+rVV10": 1.0, "PBEsol": 1.0, "RPBE": 1.0}}, "notes_on_the_results": {"doubts": ["The separate search in RPBE gave a lower barrier for hopping in the easiest direction. Its saddle isn't quite r²SCAN+rVV10's, so the difference may be a missed path's, and not the functional's.", "For the lowest site, saddle of the hop, other site 1 and clean slab, the program warned in r²SCAN+rVV10 that it couldn't rule out a lower magnetic state."]}, "run_times": ["r²SCAN+rVV10 relaxation of a bulk metal in the DFT code (1 atoms): 10 s on 8 vCPUs (AMD EPYC).", "r²SCAN+rVV10 relaxation of a clean slab (68 atoms): 1,441 s on 16 vCPUs (AMD EPYC).", "search for sites and paths on the learned potential PET-MAD-S v1.6.0 (69 atoms): 199 s on 8 vCPUs (AMD EPYC).", "r²SCAN+rVV10 single points that steer the search in the DFT code, 4 runs (69 atoms): 13 to 25 s each on one H100.", "search for sites and paths on the learned potential PET-MAD-S v1.6.0, corrected to the DFT points so far, 6 runs (69 atoms): 139 to 406 s each on 8 vCPUs (AMD EPYC, Intel Xeon).", "r²SCAN+rVV10 points that settle a minimum, and its search for lower states, in the DFT code, 2 runs (69 atoms): 87 to 100 s each on one H100.", "r²SCAN+rVV10 points that settle a saddle, and its search for lower states, in the DFT code (69 atoms): 104 s on one H100.", "r²SCAN+rVV10 single point of a clean slab, with the search for lower states, in the DFT code (68 atoms): 2,912 s on 16 vCPUs (Intel Xeon 6975P-C).", "r²SCAN+rVV10 states of a free atom in the DFT code (1 atoms): 40 s on 8 vCPUs (AMD EPYC).", "r²SCAN+rVV10 single points for the adatom's vibrations in the DFT code, 2 runs (69 atoms): 27 to 28 s each on one H100.", "PBEsol relaxation of a bulk metal in the DFT code (1 atoms): 7 s on 8 vCPUs (AMD EPYC).", "PBEsol relaxation of a clean slab, 2 runs (68 atoms): 65 to 326 s each on 16 vCPUs (AMD EPYC, Intel Xeon).", "PBEsol single point of a clean slab, with the search for lower states, in the DFT code (68 atoms): 373 s on 16 vCPUs (AMD EPYC 9755).", "PBEsol states of a free atom in the DFT code (1 atoms): 11 s on 8 vCPUs (AMD EPYC).", "PBEsol points that settle a minimum, and its search for lower states, in the DFT code, 2 runs (69 atoms): 31 to 76 s each on one H100.", "PBEsol points that settle a saddle, and its search for lower states, in the DFT code (69 atoms): 37 s on one H100.", "RPBE relaxation of a bulk metal in the DFT code (1 atoms): 8 s on 8 vCPUs (AMD EPYC).", "RPBE relaxation of a clean slab, 2 runs (68 atoms): 33 to 529 s each on 16 vCPUs (AMD EPYC, AMD EPYC 9755).", "RPBE single point of a clean slab, with the search for lower states, in the DFT code (68 atoms): 411 s on 16 vCPUs (AMD EPYC).", "RPBE states of a free atom in the DFT code (1 atoms): 11 s on 8 vCPUs (AMD EPYC).", "RPBE points that settle a minimum, and its search for lower states, in the DFT code, 3 runs (69 atoms): 33 to 47 s each on one H100.", "RPBE points that settle a saddle, and its search for lower states, in the DFT code, 3 runs (69 atoms): 33 to 43 s each on one H100.", "RPBE single points that steer the search in the DFT code, 2 runs (69 atoms): 14 to 21 s each on one H100."]}